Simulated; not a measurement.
{"series": "Al(CH3)3*, on the clean faces of conductors", "what_changes": "the face", "about": "These values are gathered from the members' own records, and the series may have further members that aren't given here. A pair of members is compared in the methods that have both. The methods disagree on it if two put it in opposite orders, each by more than any stated margin, and it's otherwise too close to tell if one is within that margin. Signs are counted likewise. A percentage is null where the mean size is within the margin. Agreement between methods doesn't show that they're right.", "quantities": [{"quantity": "the energy of Al(CH3)3(g) → Al(CH3)3*, in eV", "methods_and_checks": ["Plane-wave PAW DFT. rev-vdW-DF2 made the structures and vibrations, from starts that learned potentials proposed, and r²SCAN+rVV10, optB88-vdW and RPBE are single points on those structures. optB88-vdW is close kin to rev-vdW-DF2, so their agreement shows little, and RPBE has no dispersion, so it binds large fragments too weakly. A star marks what is adsorbed. Each fragment is alone in its cell on a clean face, where a film that grows is crowded and rough. Energies are electronic, with no zero-point energy unless they say so. Against 9 binding energies of H, O and small molecules on Ru, Rh and Ir, derived from measurements, the mean absolute error was 0.33 eV (29% of the mean size) in rev-vdW-DF2, 0.49 (43%) in r²SCAN+rVV10, 0.33 (29%) in optB88-vdW and 0.29 (25%) in RPBE. In rev-vdW-DF2, all of them were too strong. RPBE's error is mostly that of NH₃ and two alkanes, which it binds too weakly or not at all. In rev-vdW-DF2, 7 differences between them of over 0.2 eV (0.61 on average) were 25% off, and 100% had the right sign. So rev-vdW-DF2 missed our pass mark (0.2 eV and 25%, with differences under 50% off and 85% right in sign). Trends between faces are barely tested. No measured case had a halogen, a precursor or a large ligand, or was on Mo or a compound. In all 26 whole reactions that were checked against tabulated enthalpies (of metal halides, carbonyls and RuO₄), all four methods put the way from the gaseous precursor to the film too far uphill, by a mean 1.6 to 1.9 eV a molecule (47% to 57% of the mean size). Their spread doesn't show this error, and how it's shared among the steps is unknown."], "members": [{"member": "Al₃Sc(111)", "rev-vdW-DF2": -1.07, "r²SCAN+rVV10": -1.15, "optB88-vdW": -1.11, "RPBE": -0.2}, {"member": "Al₃Ta(110)", "note": "In DFT 2 of its 5 starts didn't stay whole, and the lowest of those became Al(CH3)2* + CH3*, so this minimum may be a high and short-lived one, whose energy is no guide to how strongly the face binds it.", "rev-vdW-DF2": -1.18, "r²SCAN+rVV10": -1.39, "optB88-vdW": -1.12, "RPBE": -0.26}, {"member": "Al₃Ti(110)", "note": "In DFT 3 of its 5 starts didn't stay whole, and the lowest of those became Al(CH3)* + 2 CH3*, so this minimum may be a high and short-lived one, whose energy is no guide to how strongly the face binds it.", "rev-vdW-DF2": -0.94, "r²SCAN+rVV10": -1.12, "optB88-vdW": -0.89, "RPBE": -0.05}, {"member": "CoAl(110)", "note": "In DFT 1 of its 4 starts didn't stay whole, and the lowest of those became Al(CH3)2* + CH3*, so this minimum may be a high and short-lived one, whose energy is no guide to how strongly the face binds it.", "rev-vdW-DF2": -1.33, "r²SCAN+rVV10": -1.7, "optB88-vdW": -1.21, "RPBE": -0.18}, {"member": "Cu(111)", "rev-vdW-DF2": -0.78, "r²SCAN+rVV10": -1.11, "optB88-vdW": -0.85, "RPBE": 0.27}, {"member": "D0₂₃-ZrAl₃(110)", "note": "In DFT 1 of its 5 starts didn't stay whole, and the lowest of those became Al(CH3)* + 2 CH3*, so this minimum may be a high and short-lived one, whose energy is no guide to how strongly the face binds it.", "rev-vdW-DF2": -1.23, "r²SCAN+rVV10": -1.44, "optB88-vdW": -1.17, "RPBE": -0.35}, {"member": "IrAl(110)", "note": "It is 0.23 eV higher in rev-vdW-DF2 in the lowest pose found with no bond past the usual limit. In DFT 1 of its 4 starts didn't stay whole, and the lowest of those became Al(CH3)2* + CH3*, so this minimum may be a high and short-lived one, whose energy is no guide to how strongly the face binds it.", "rev-vdW-DF2": -1.81, "r²SCAN+rVV10": -2.07, "optB88-vdW": -1.77, "RPBE": -0.77}, {"member": "Mo(110)", "note": "In DFT 3 of its 5 starts didn't stay whole, and the lowest of those became Al(CH3)* + 2 CH3*, so this minimum may be a high and short-lived one, whose energy is no guide to how strongly the face binds it.", "rev-vdW-DF2": -1.86, "r²SCAN+rVV10": -2.17, "optB88-vdW": -1.77, "RPBE": -0.57}, {"member": "Mo(111)", "note": "In DFT 1 of its 3 starts didn't stay whole, and the lowest of those became Al(CH3)2* + CH3*, so this minimum may be a high and short-lived one, whose energy is no guide to how strongly the face binds it.", "rev-vdW-DF2": -3.1, "r²SCAN+rVV10": -3.61, "optB88-vdW": -2.94, "RPBE": -1.87}, {"member": "Mo(321)", "note": "In DFT 1 of its 5 starts didn't stay whole, and the lowest of those became Al(CH3)2* + CH3*, so this minimum may be a high and short-lived one, whose energy is no guide to how strongly the face binds it.", "rev-vdW-DF2": -2.46, "r²SCAN+rVV10": -2.84, "optB88-vdW": -2.37, "RPBE": -1.29}, {"member": "Ni(111)", "note": "In DFT 2 of its 5 starts didn't stay whole, and the lowest of those became Al(CH3)* + 2 CH3*, so this minimum may be a high and short-lived one, whose energy is no guide to how strongly the face binds it.", "rev-vdW-DF2": -1.5, "r²SCAN+rVV10": -1.72, "optB88-vdW": -1.45, "RPBE": -0.16}, {"member": "NiAl(100)", "note": "In DFT 2 of its 4 starts didn't stay whole, and the lowest of those became Al(CH3)* + 2 CH3*, so this minimum may be a high and short-lived one, whose energy is no guide to how strongly the face binds it.", "rev-vdW-DF2": -1.49, "r²SCAN+rVV10": -1.74, "optB88-vdW": -1.47, "RPBE": -0.5}, {"member": "NiAl(110)", "rev-vdW-DF2": -0.91, "r²SCAN+rVV10": -1.08, "optB88-vdW": -0.93, "RPBE": 0.05}, {"member": "Ni₂Al₃(10-11)", "note": "In DFT 1 of its 5 starts didn't stay whole, and the lowest of those became Al(CH3)2* + CH3*, so this minimum may be a high and short-lived one, whose energy is no guide to how strongly the face binds it.", "rev-vdW-DF2": -1.17, "r²SCAN+rVV10": -1.32, "optB88-vdW": -1.18, "RPBE": -0.38}, {"member": "Pt(111)", "note": "It is 0.90 eV higher in rev-vdW-DF2 in the lowest pose found with no bond past the usual limit.", "rev-vdW-DF2": -2.73, "r²SCAN+rVV10": -3.23, "optB88-vdW": -2.68, "RPBE": -1.35}, {"member": "Rh(100)", "rev-vdW-DF2": -2.33, "r²SCAN+rVV10": -2.85, "optB88-vdW": -2.2, "RPBE": -0.78}, {"member": "Rh(111)", "rev-vdW-DF2": -2.23, "r²SCAN+rVV10": -2.65, "optB88-vdW": -2.16, "RPBE": -0.86}, {"member": "Rh(211)", "note": "In DFT 3 of its 5 starts didn't stay whole, and the lowest of those became Al(CH3)* + 2 CH3*, so this minimum may be a high and short-lived one, whose energy is no guide to how strongly the face binds it.", "rev-vdW-DF2": -2.34, "r²SCAN+rVV10": -2.84, "optB88-vdW": -2.24, "RPBE": -0.77}, {"member": "RhAl(110)", "rev-vdW-DF2": -1.47, "r²SCAN+rVV10": -1.67, "optB88-vdW": -1.43, "RPBE": -0.42}, {"member": "Ru(0001)", "note": "In DFT 2 of its 5 starts didn't stay whole, and the lowest of those became Al(CH3)* + 2 CH3*, so this minimum may be a high and short-lived one, whose energy is no guide to how strongly the face binds it.", "rev-vdW-DF2": -1.86, "r²SCAN+rVV10": -2.34, "optB88-vdW": -1.74, "RPBE": -0.36}, {"member": "Ru(10-11)", "note": "In DFT 3 of its 5 starts didn't stay whole, and the lowest of those became Al(CH3)* + 2 CH3*, so this minimum may be a high and short-lived one, whose energy is no guide to how strongly the face binds it.", "rev-vdW-DF2": -2.31, "r²SCAN+rVV10": -2.67, "optB88-vdW": -2.25, "RPBE": -1.08}, {"member": "Ru(10-15)", "note": "In DFT 3 of its 4 starts didn't stay whole, and the lowest of those became Al(CH3)* + 2 CH3*, so this minimum may be a high and short-lived one, whose energy is no guide to how strongly the face binds it.", "rev-vdW-DF2": -2.69, "r²SCAN+rVV10": -3.07, "optB88-vdW": -2.61, "RPBE": -1.54}, {"member": "RuAl(100)", "rev-vdW-DF2": -1.49, "r²SCAN+rVV10": -1.71, "optB88-vdW": -1.47, "RPBE": -0.55}, {"member": "RuAl(110)", "rev-vdW-DF2": -1.85, "r²SCAN+rVV10": -2.16, "optB88-vdW": -1.77, "RPBE": -0.73}, {"member": "W(110)", "note": "In DFT 3 of its 5 starts didn't stay whole, and the lowest of those became Al(CH3)* + 2 CH3*, so this minimum may be a high and short-lived one, whose energy is no guide to how strongly the face binds it.", "rev-vdW-DF2": -1.88, "r²SCAN+rVV10": -2.29, "optB88-vdW": -1.76, "RPBE": -0.6}, {"member": "γ-TiAl(110)", "note": "In DFT 2 of its 5 starts didn't stay whole, and the lowest of those became Al(CH3)* + 2 CH3*, so this minimum may be a high and short-lived one, whose energy is no guide to how strongly the face binds it.", "rev-vdW-DF2": -0.98, "r²SCAN+rVV10": -1.2, "optB88-vdW": -0.94, "RPBE": -0.14}, {"member": "η₂-CuAl(001)", "rev-vdW-DF2": -1.25, "r²SCAN+rVV10": -1.51, "optB88-vdW": -1.26, "RPBE": -0.37}, {"member": "θ-CuAl₂(001)", "rev-vdW-DF2": -0.98, "r²SCAN+rVV10": -1.14, "optB88-vdW": -1.03, "RPBE": -0.21}, {"member": "θ-CuAl₂(101)", "note": "In DFT 1 of its 5 starts didn't stay whole, and the lowest of those became Al(CH3)2* + CH3*, so this minimum may be a high and short-lived one, whose energy is no guide to how strongly the face binds it.", "rev-vdW-DF2": -0.87, "r²SCAN+rVV10": -1.08, "optB88-vdW": -0.9, "RPBE": -0.03}], "agreement": {"margin": 0.05, "all methods but RPBE": {"on_each_member's_sign": {"agree": 29, "disagree": 0}, "on_each_pair's_order": {"agree": 354, "disagree": 2, "too_close_to_tell": 50}}, "all methods": {"on_each_member's_sign": {"agree": 25, "disagree": 1, "too_close_to_tell": 3}, "on_each_pair's_order": {"agree": 326, "disagree": 24, "too_close_to_tell": 56}}, "r²SCAN+rVV10 against rev-vdW-DF2": {"on_each_member's_sign": {"agree": 29, "disagree": 0}, "on_each_pair's_order": {"agree": 363, "disagree": 0, "too_close_to_tell": 43}, "mean_difference": -0.303, "mean_absolute_difference_as_percent_of_the_mean_size": 18.3, "mean_absolute_difference_in_changes_between_members_as_percent_of_their_mean_size": 19.5}, "optB88-vdW against rev-vdW-DF2": {"on_each_member's_sign": {"agree": 29, "disagree": 0}, "on_each_pair's_order": {"agree": 367, "disagree": 0, "too_close_to_tell": 39}, "mean_difference": 0.049, "mean_absolute_difference_as_percent_of_the_mean_size": 3.9, "mean_absolute_difference_in_changes_between_members_as_percent_of_their_mean_size": 9.1}, "RPBE against rev-vdW-DF2": {"on_each_member's_sign": {"agree": 25, "disagree": 1, "too_close_to_tell": 3}, "on_each_pair's_order": {"agree": 342, "disagree": 14, "too_close_to_tell": 50}, "mean_difference": 1.1, "mean_absolute_difference_as_percent_of_the_mean_size": 66.6, "mean_absolute_difference_in_changes_between_members_as_percent_of_their_mean_size": 36.7}}}]}